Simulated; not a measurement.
{"formula": "SrAc2H4S2", "space_group": "I4/mmm", "property": "effective masses", "method": {"name": "r²SCAN without spin–orbit coupling or phonons, as the bare bands' conductivity masses, averaged over each edge's carriers at 300 K", "program": "The DFT code and BoltzTraP2 26.3.1", "known_error": "In our tests against HSE06 with spin–orbit coupling, r²SCAN's mean masses were 8% off for the electrons of 12 semiconductors and 13% off for the holes of nine, which were mostly too light."}, "notes": ["A carrier's mass is the harmonic mean over directions.", "The distance to the next band is the least at one k-point, among the states within 0.1 eV of the edge.", "Coordinates of k are in the reciprocal axes of the conventional cell.", "The remaining notes are on the crystal's structure and ground state.", "The gap in r²SCAN is typically 20 to 30% too narrow, by our tests."], "values": {"electron_mass_mₑ": 1.0, "electron_masses_by_direction_mₑ": {"in the ab plane": 0.69, "along c": 9.7}, "electron_density_of_states_mass_mₑ": 1.6, "effective_density_of_conduction_states_at_300_K_per_cm3": 5.2e+19, "conduction_bottom_at": "zone-boundary point k = (0.5, 0.5, 0)", "distance_to_the_next_conduction_band_eV": 2.13, "hole_mass_mₑ": 0.54, "hole_masses_by_direction_mₑ": {"in the ab plane": 1.4, "along c": 0.24}, "hole_density_of_states_mass_mₑ": 0.76, "effective_density_of_valence_states_at_300_K_per_cm3": 1.7e+19, "valence_top_at": "Γ", "distance_to_the_next_valence_band_eV": 0.83}, "structure": {"cell": {"a": 4.202, "c": 19.559}, "sites": [["Sr", "2a", 0, 0, 0], ["Ac", "4e", 0, 0, 0.3465], ["H", "8g", 0, 0.5, 0.0714], ["S", "4e", 0, 0, 0.1904]], "relaxed_in": "r²SCAN", "starting_structure": "a calculated one, made by putting other elements into a structure from the Materials Project or the Crystallography Open Database and relaxing it with the learned potential PET-OMat"}, "ground_state": {"method": "r²SCAN", "program": "dft", "energy_above_hull_meV_per_atom": 50, "magnetic_order": "none"}, "run_times": {"this_property": ["r²SCAN single point with band energies, 6 runs (9 atoms, 64 k-points): from 6 s (bands at 48 k-points) to 24 s (bands at 320 k-points) on 4 vCPUs, summing to 90 s.", "BoltzTraP2, band interpolation and Boltzmann transport (9 atoms, 2 bands, 469 irreducible k-points): 26 s on 4 vCPUs (AMD EPYC).", "Together these used 7.7 vCPU-minutes."]}}